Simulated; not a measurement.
{"formula": "Mg6RhIn", "space_group": "R-3m", "property": "relaxed structure and formation energy", "method": {"name": "r²SCAN", "program": "dft", "known_error": "On alloys and other crystals with few anions or none in our tests, it missed measured formation enthalpies by 0.05 eV per atom and volumes by 1.5% on average. Its competing phases and elements may have used any of our builds. Put on one zero, their energies agreed within 0.13 meV per atom in nine of ten, but about one magnetic run in fifty ended in another state."}, "notes": ["A learned potential took the relaxation's first steps, and DFT finished it. No distortion of lower symmetry was looked for, except any that an order of spins or orbitals brings, so the crystal may be unstable against one.", "The hull is built from a list of measured and predicted phases of these elements, in the same method. Most of those were relaxed by a learned potential and then loosely by DFT, which in a few left the potential's cell as it was.", "In our tests the cohesive energies of 22 transition metals missed by 0.4 eV per atom on average, and a compound carries its elements' errors in proportion.", "The states at the Fermi level are averaged over about 0.1 eV.", "A label such as Mg1 counts that element's sites, in the structure's order.", "The formation energy is relative to hcp Mg, fcc Rh and tetragonal In.", "Our list of phases has no other structure of this formula, so none was compared."], "values": {"formation_energy_eV_per_atom": -0.185, "energy_above_hull_meV_per_atom": 64, "cohesive_energy_eV_per_atom": 2.45, "band_gap_eV": 0.0, "states_at_fermi_level_per_eV_per_atom": 0.35, "unenhanced_sommerfeld_coefficient_mJ_per_K2_per_mol_of_atoms": 0.82, "density_g_per_cm3": 3.9, "volume_Å3_per_atom": 19.35, "magnetic_order": "none", "dimensions_of_bonding": 3, "is_polar": false, "nearest_neighbours_Å": {"Mg–Rh": 2.75, "Mg–Mg": 2.76, "Mg–In": 3.0}, "neighbours": {"Mg1": "1 Rh at 2.75 Å, 7 Mg (3 at 2.87, 1 at 3.24 and 3 at 3.34 Å) and 3 In at 3.00 Å", "Mg2": "8 Mg at 2.76 to 3.24 Å, 3 Rh at 3.34 Å and 3 In at 3.42 Å", "Mg3": "10 Mg at 2.76 to 3.34 Å, 3 Rh at 2.88 Å and 1 In at 3.09 Å", "Rh": "8 Mg (2 at 2.75 and 6 at 2.88 Å) [cube]", "In": "14 Mg (6 at 3.00, 2 at 3.09 and 6 at 3.42 Å)"}, "lowest_mixture_of_other_formulas": [{"formula": "Mg44Rh7", "space_group": "F-43m", "share_of_atoms": 0.435, "formation_energy_eV_per_atom": -0.228, "structure_is_from": "the Materials Project"}, {"formula": "Mg3RhIn", "space_group": "Cmcm", "share_of_atoms": 0.327, "formation_energy_eV_per_atom": -0.377, "structure_is_by_analogy": true}, {"formula": "Mg3In", "space_group": "Pm-3m", "share_of_atoms": 0.239, "formation_energy_eV_per_atom": -0.111, "structure_is_from": "the Materials Project"}], "energy_above_that_mixture_meV_per_atom": 64}, "structure": {"cell": {"a": 4.76, "c": 23.669}, "sites": [["Mg", "6c", 0, 0, 0.1161], ["Mg", "6c", 0, 0, 0.2529], ["Mg", "6c", 0, 0, 0.3696], ["Rh", "3a", 0, 0, 0], ["In", "3b", 0, 0, 0.5]], "relaxed_in": "r²SCAN", "before_relaxation": {"source": "a calculated one from the Alexandria database", "space_group": "R-3m", "cell": {"a": 4.806, "c": 23.713}, "sites": [["Mg", "6c", 0, 0, 0.1165], ["Mg", "6c", 0, 0, 0.2515], ["Mg", "6c", 0, 0, 0.3692], ["Rh", "3a", 0, 0, 0], ["In", "3b", 0, 0, 0.5]]}}, "notes_on_the_results": {"notes": ["No lower state came from starting with parallel or opposed spins."]}, "run_times": {"relaxation_and_ground_state": ["The learned potential PET-MAD, first guess at the structure, which DFT may not use (8 atoms): 11 s on 4 vCPUs (AMD EPYC).", "r²SCAN single point, 7 runs: from 7 s (8 atoms, 242 k-points, light settings) to 13 s (8 atoms, 784 k-points) on 4 vCPUs (AMD EPYC), summing to 67 s.", "r²SCAN single point, 2 runs (16 atoms, 128 k-points, spin-polarised, light settings): 10 to 11 s each on 16 vCPUs (AMD EPYC).", "r²SCAN relaxation (8 atoms, 256 k-points, 5 steps): 14 s on 4 vCPUs (AMD EPYC).", "r²SCAN single point with band energies (8 atoms, 256 k-points, bands at 154 k-points): 12 s on 4 vCPUs (AMD EPYC).", "Together these used 13 vCPU-minutes."]}}